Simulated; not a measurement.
{"formula": "Y3MoO7", "space_group": "C222_1", "property": "piezoelectric response", "method": {"name": "r²SCAN+U (U = 2.7 eV on Mo), from the Berry phases and stresses of strained cells, the Born charges and the vibrations at Γ, at 0 K", "program": "dft", "known_error": "In our tests of r²SCAN on three crystals like wurtzite, d₃₃ was 2 to 20% from the measured one, and a soft crystal's coefficients, or those whose electrons' and atoms' parts largely cancel, can be much further off; none of those tests was on a magnet."}, "notes": ["The remaining notes are on the crystal's structure and ground state.", "The gap in r²SCAN+U may be too narrow, but a U on Mo or W can also open a gap in a crystal that is really a metal.", "r²SCAN+U can choose the wrong magnetic order, or give one to a crystal that really has none.", "A U can give moments to a compound with one d electron that really has none, as it does the metal SrVO₃, and VO₂, whose ions really pair."], "caution": "The crystal's structure or ground state is in some doubt; see the notes after the results.", "structure": {"cell": {"a": 7.446, "b": 10.436, "c": 7.406}, "sites": [["Y", "4a", 0.0251, 0, 0], ["Y", "8c", 0.2321, 0.2675, 0.7545], ["Mo", "4a", 0.5017, 0, 0], ["O", "4b", 0, 0.1306, 0.25], ["O", "4b", 0, 0.5727, 0.25], ["O", "4b", 0, 0.8631, 0.25], ["O", "8c", 0.1872, 0.375, 0.0354], ["O", "8c", 0.2026, 0.3782, 0.4736]], "relaxed_in": "r²SCAN+U (U = 2.7 eV on Mo)", "starting_structure": "a calculated one from the Alexandria database"}, "values": {"largest_longitudinal_e_C_per_m2": null, "largest_longitudinal_d_pC_per_N": null, "largest_shear_d_pC_per_N": null, "size_of_hydrostatic_d_pC_per_N": null, "largest_longitudinal_g_mV_m_per_N": null, "largest_thickness_coupling_k2_percent": null, "largest_shear_thickness_coupling_k2_percent": null, "largest_clamped_film_e31f_C_per_m2": null, "largest_harvesting_figure_GPa": null, "e_C_per_m2": null, "d_pC_per_N": null}, "ground_state": {"method": "r²SCAN+U", "program": "dft", "energy_above_hull_meV_per_atom": 1, "magnetic_order": "ferromagnetic", "kind_of_order_is_decided_in_this_method": false}, "notes_on_the_results": {"notes": ["No reliable coefficients were found. A vibration at Γ is imaginary, at 69i cm⁻¹, so in r²SCAN+U the crystal would distort, unless zero-point motion or heat holds it. The response to a strain is given only at a minimum. That vibration's kinetic energy is 51% O and 49% Y. Moving the atoms along the vibration at 69i cm⁻¹ would lower the space group to C2.", "The remaining notes are on the crystal's structure and ground state.", "The magnetic order is undecided, since the lowest states are too close to rank with confidence.", "The gap depends on the order: in r²SCAN+U and on the same k-points, another state, with opposed spins and no net moment, has a gap that is 0.17 eV wider."]}, "run_times": {"this_property": ["r²SCAN+U finite-difference Γ-point phonons with their ground state (22 atoms, 72 k-points, spin-polarised): 19 min on 16 vCPUs (AMD EPYC).", "r²SCAN+U single point with Berry-phase polarisation, 37 runs (22 atoms, 180 k-points, spin-polarised): 87 s to 4.3 min each on 16 vCPUs, summing to 1.9 h.", "HSE06 single point (22 atoms, 32 k-points, spin-polarised): 3.7 min on 16 vCPUs (AMD EPYC).", "HSE06 DFPT permittivity and Born charges with their ground state (22 atoms, 32 k-points, spin-polarised): 41 min on 32 vCPUs (AMD EPYC).", "Together these used 59 vCPU-hours."]}}